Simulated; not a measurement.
{"series": "A film of wurtzite Al₀.₆₇Sc₀.₃₃N (0001), 8 cation planes thick, at the polar bulk's lattice, between two like electrodes, with 1 N removed and 1 O added for each outermost cation at the top face", "what_changes": "both electrodes", "about": "These values are gathered from the members' own records, and the series may have further members that aren't given here. A pair of members is compared in the methods that have both. The methods disagree on it if two put it in opposite orders, each by more than any stated margin, and it's otherwise too close to tell if one is within that margin. Signs are counted likewise. A percentage is null where the mean size is within the margin. Agreement between methods doesn't show that they're right.", "quantities": [{"quantity": "the electron barrier at the top electrode, with the polarisation pointing towards it, with HSE06's band edges, in eV", "methods_and_checks": ["Each is a shorted, periodic stack at 0 K, relaxed in r²SCAN+rVV10 in VASP from one domain, with interfaces that the learned potential PET-MAD proposed. The other methods are single points on that structure. The electrodes are strained onto the film, by amounts and in cells that can differ between members. An alloy is one ordered arrangement. A stack with an electrode of pure Fe, Co or Ni has collinear spin, and any other has no spin, even if it's magnetic. A barrier is the distance from the Fermi level to the film's band edge, extrapolated to its outermost cations along the straight line of the electrostatic potential at its middle's atoms, whose slope is the field. In a polar (001) fluorite that line is fitted with a tail from each face, which falls to 31% a plane, so its field is the one that the middle would have without the faces' distortions. The values with HSE06's edges are r²SCAN+rVV10's, moved by HSE06's shift of the edge in the film's bulk, so for one bulk their changes are r²SCAN+rVV10's own. These ideal interfaces miss our marks against measured ones, which are rough, oxidised and full of defects. Our 52 barriers with HSE06's edges are a mean of 0.6 eV (28%) off, counting three that we couldn't calculate as wholly wrong, and their changes between electrodes 0.47 eV (94%), with 71% of signs right. In GaN the Fermi level always came out too near the valence band, by up to 1.2 eV. In our own tests, HSE06 in the whole stack differed from its edges alone by a mean of 0.15 eV, and by up to 0.7 (25%). An electrode twice as thick moved two stacks' barriers by up to 0.07 eV (3%), and Quantum ESPRESSO matched VASP's PBEsol barriers to a mean of 0.01 eV (under 1%). Faces of nearly the same energy can have very different barriers, and the search can miss a lower one. Between HfO₂, Hf₀.₅Zr₀.₅O₂ and ZrO₂ on one electrode, beyond the usual shift between those films, 30% of the barriers differed by over 0.25 eV (14% of their mean), and the worst by 2.5 eV, which can reverse the change on switching. So such a difference may come from the face that was found, and not from the film or electrode."], "members": [{"member": "Al(111)", "note": "Its cell has 28 Å², with an electrode strained by up to 1%. It has doubts on a distorted electrode. ", "HSE06's edges on r²SCAN+rVV10's line-up": -0.14}, {"member": "Mo(110)", "note": "Its cell has 83 Å², with an electrode strained by up to 4%. The film is reconstructed at the face that the polarisation points towards, which can move a barrier by several tenths of an eV.", "HSE06's edges on r²SCAN+rVV10's line-up": 1.23}, {"member": "Pt(111)", "note": "Its cell has 28 Å², with an electrode strained by up to 2%. It has doubts on the k-mesh, spin and carriers that may spill into the film in r²SCAN+rVV10."}, {"member": "Ti-ended TiN(111)", "note": "Its cell has 28 Å², with an electrode strained by up to 6%. It has doubts on carriers that may spill into the film in r²SCAN+rVV10.", "HSE06's edges on r²SCAN+rVV10's line-up": 0.39}]}, {"quantity": "the electron barrier at the top electrode, with the polarisation pointing towards it, in eV", "methods_and_checks": ["Each is a shorted, periodic stack at 0 K, relaxed in r²SCAN+rVV10 in VASP from one domain, with interfaces that the learned potential PET-MAD proposed. The other methods are single points on that structure. The electrodes are strained onto the film, by amounts and in cells that can differ between members. An alloy is one ordered arrangement. A stack with an electrode of pure Fe, Co or Ni has collinear spin, and any other has no spin, even if it's magnetic. A barrier is the distance from the Fermi level to the film's band edge, extrapolated to its outermost cations along the straight line of the electrostatic potential at its middle's atoms, whose slope is the field. In a polar (001) fluorite that line is fitted with a tail from each face, which falls to 31% a plane, so its field is the one that the middle would have without the faces' distortions. These ideal interfaces miss our marks against measured ones, which are rough, oxidised and full of defects. Our 52 barriers with HSE06's edges are a mean of 0.6 eV (28%) off, counting three that we couldn't calculate as wholly wrong, and their changes between electrodes 0.47 eV (94%), with 71% of signs right. In GaN the Fermi level always came out too near the valence band, by up to 1.2 eV. In our own tests, HSE06 in the whole stack differed from its edges alone by a mean of 0.15 eV, and by up to 0.7 (25%). An electrode twice as thick moved two stacks' barriers by up to 0.07 eV (3%), and Quantum ESPRESSO matched VASP's PBEsol barriers to a mean of 0.01 eV (under 1%). Faces of nearly the same energy can have very different barriers, and the search can miss a lower one. Between HfO₂, Hf₀.₅Zr₀.₅O₂ and ZrO₂ on one electrode, beyond the usual shift between those films, 30% of the barriers differed by over 0.25 eV (14% of their mean), and the worst by 2.5 eV, which can reverse the change on switching. So such a difference may come from the face that was found, and not from the film or electrode."], "members": [{"member": "Al(111)", "note": "Its cell has 28 Å², with an electrode strained by up to 1%. It has doubts on a distorted electrode. ", "r²SCAN+rVV10": -0.47, "PBEsol": -0.47, "LDA": -0.47, "RPBE": -0.45, "TASK": -0.4}, {"member": "Mo(110)", "note": "Its cell has 83 Å², with an electrode strained by up to 4%. The film is reconstructed at the face that the polarisation points towards, which can move a barrier by several tenths of an eV.", "r²SCAN+rVV10": 0.89, "PBEsol": 0.66, "LDA": 0.61, "RPBE": 0.77, "TASK": 1.2}, {"member": "Pt(111)", "note": "Its cell has 28 Å², with an electrode strained by up to 2%. It has doubts on the k-mesh, spin and carriers that may spill into the film in r²SCAN+rVV10.", "RPBE": -0.14, "TASK": 0.12}, {"member": "Ti-ended TiN(111)", "note": "Its cell has 28 Å², with an electrode strained by up to 6%. It has doubts on carriers that may spill into the film in r²SCAN+rVV10.", "r²SCAN+rVV10": 0.05, "PBEsol": -0.06, "RPBE": 0.02}]}, {"quantity": "the electron barrier at the top electrode, with the polarisation pointing away from it, with HSE06's band edges, in eV", "methods_and_checks": ["Each is a shorted, periodic stack at 0 K, relaxed in r²SCAN+rVV10 in VASP from one domain, with interfaces that the learned potential PET-MAD proposed. The other methods are single points on that structure. The electrodes are strained onto the film, by amounts and in cells that can differ between members. An alloy is one ordered arrangement. A stack with an electrode of pure Fe, Co or Ni has collinear spin, and any other has no spin, even if it's magnetic. A barrier is the distance from the Fermi level to the film's band edge, extrapolated to its outermost cations along the straight line of the electrostatic potential at its middle's atoms, whose slope is the field. In a polar (001) fluorite that line is fitted with a tail from each face, which falls to 31% a plane, so its field is the one that the middle would have without the faces' distortions. The values with HSE06's edges are r²SCAN+rVV10's, moved by HSE06's shift of the edge in the film's bulk, so for one bulk their changes are r²SCAN+rVV10's own. These ideal interfaces miss our marks against measured ones, which are rough, oxidised and full of defects. Our 52 barriers with HSE06's edges are a mean of 0.6 eV (28%) off, counting three that we couldn't calculate as wholly wrong, and their changes between electrodes 0.47 eV (94%), with 71% of signs right. In GaN the Fermi level always came out too near the valence band, by up to 1.2 eV. In our own tests, HSE06 in the whole stack differed from its edges alone by a mean of 0.15 eV, and by up to 0.7 (25%). An electrode twice as thick moved two stacks' barriers by up to 0.07 eV (3%), and Quantum ESPRESSO matched VASP's PBEsol barriers to a mean of 0.01 eV (under 1%). Faces of nearly the same energy can have very different barriers, and the search can miss a lower one. Between HfO₂, Hf₀.₅Zr₀.₅O₂ and ZrO₂ on one electrode, beyond the usual shift between those films, 30% of the barriers differed by over 0.25 eV (14% of their mean), and the worst by 2.5 eV, which can reverse the change on switching. So such a difference may come from the face that was found, and not from the film or electrode."], "members": [{"member": "Al(111)", "note": "Its cell has 28 Å², with an electrode strained by up to 1%. It has doubts on a distorted electrode. ", "HSE06's edges on r²SCAN+rVV10's line-up": 0.96}, {"member": "Mo(110)", "note": "Its cell has 83 Å², with an electrode strained by up to 4%. The film is reconstructed at the face that the polarisation points towards, which can move a barrier by several tenths of an eV.", "HSE06's edges on r²SCAN+rVV10's line-up": 1.32}, {"member": "Pt(111)", "note": "Its cell has 28 Å², with an electrode strained by up to 2%. It has doubts on the k-mesh, spin and carriers that may spill into the film in r²SCAN+rVV10.", "HSE06's edges on r²SCAN+rVV10's line-up": 2.14}, {"member": "Ti-ended TiN(111)", "note": "Its cell has 28 Å², with an electrode strained by up to 6%. It has doubts on carriers that may spill into the film in r²SCAN+rVV10.", "HSE06's edges on r²SCAN+rVV10's line-up": 1.42}]}, {"quantity": "the electron barrier at the top electrode, with the polarisation pointing away from it, in eV", "methods_and_checks": ["Each is a shorted, periodic stack at 0 K, relaxed in r²SCAN+rVV10 in VASP from one domain, with interfaces that the learned potential PET-MAD proposed. The other methods are single points on that structure. The electrodes are strained onto the film, by amounts and in cells that can differ between members. An alloy is one ordered arrangement. A stack with an electrode of pure Fe, Co or Ni has collinear spin, and any other has no spin, even if it's magnetic. A barrier is the distance from the Fermi level to the film's band edge, extrapolated to its outermost cations along the straight line of the electrostatic potential at its middle's atoms, whose slope is the field. In a polar (001) fluorite that line is fitted with a tail from each face, which falls to 31% a plane, so its field is the one that the middle would have without the faces' distortions. These ideal interfaces miss our marks against measured ones, which are rough, oxidised and full of defects. Our 52 barriers with HSE06's edges are a mean of 0.6 eV (28%) off, counting three that we couldn't calculate as wholly wrong, and their changes between electrodes 0.47 eV (94%), with 71% of signs right. In GaN the Fermi level always came out too near the valence band, by up to 1.2 eV. In our own tests, HSE06 in the whole stack differed from its edges alone by a mean of 0.15 eV, and by up to 0.7 (25%). An electrode twice as thick moved two stacks' barriers by up to 0.07 eV (3%), and Quantum ESPRESSO matched VASP's PBEsol barriers to a mean of 0.01 eV (under 1%). Faces of nearly the same energy can have very different barriers, and the search can miss a lower one. Between HfO₂, Hf₀.₅Zr₀.₅O₂ and ZrO₂ on one electrode, beyond the usual shift between those films, 30% of the barriers differed by over 0.25 eV (14% of their mean), and the worst by 2.5 eV, which can reverse the change on switching. So such a difference may come from the face that was found, and not from the film or electrode."], "members": [{"member": "Al(111)", "note": "Its cell has 28 Å², with an electrode strained by up to 1%. It has doubts on a distorted electrode. ", "r²SCAN+rVV10": 0.62, "PBEsol": 0.4, "LDA": 0.35, "RPBE": 0.53, "TASK": 0.98}, {"member": "Mo(110)", "note": "Its cell has 83 Å², with an electrode strained by up to 4%. The film is reconstructed at the face that the polarisation points towards, which can move a barrier by several tenths of an eV.", "r²SCAN+rVV10": 0.98, "PBEsol": 0.77, "LDA": 0.72, "RPBE": 0.87, "TASK": 1.28}, {"member": "Pt(111)", "note": "Its cell has 28 Å², with an electrode strained by up to 2%. It has doubts on the k-mesh, spin and carriers that may spill into the film in r²SCAN+rVV10.", "r²SCAN+rVV10": 1.8, "PBEsol": 1.52, "LDA": 1.47, "RPBE": 1.62, "TASK": 2.27}, {"member": "Ti-ended TiN(111)", "note": "Its cell has 28 Å², with an electrode strained by up to 6%. It has doubts on carriers that may spill into the film in r²SCAN+rVV10.", "r²SCAN+rVV10": 1.08, "PBEsol": 0.83, "LDA": 0.8, "RPBE": 0.95, "TASK": 1.4}], "agreement": {"margin": 0.05, "all methods": {"on_each_member's_sign": {"agree": 4, "disagree": 0}, "on_each_pair's_order": {"agree": 6, "disagree": 0}}, "PBEsol against r²SCAN+rVV10": {"on_each_member's_sign": {"agree": 4, "disagree": 0}, "on_each_pair's_order": {"agree": 6, "disagree": 0}, "mean_difference": -0.24, "mean_absolute_difference_as_percent_of_the_mean_size": 21.4, "mean_absolute_difference_in_changes_between_members_as_percent_of_their_mean_size": 6.6}, "LDA against r²SCAN+rVV10": {"on_each_member's_sign": {"agree": 4, "disagree": 0}, "on_each_pair's_order": {"agree": 6, "disagree": 0}, "mean_difference": -0.285, "mean_absolute_difference_as_percent_of_the_mean_size": 25.4, "mean_absolute_difference_in_changes_between_members_as_percent_of_their_mean_size": 6.0}, "RPBE against r²SCAN+rVV10": {"on_each_member's_sign": {"agree": 4, "disagree": 0}, "on_each_pair's_order": {"agree": 6, "disagree": 0}, "mean_difference": -0.128, "mean_absolute_difference_as_percent_of_the_mean_size": 11.4, "mean_absolute_difference_in_changes_between_members_as_percent_of_their_mean_size": 8.0}, "TASK against r²SCAN+rVV10": {"on_each_member's_sign": {"agree": 4, "disagree": 0}, "on_each_pair's_order": {"agree": 6, "disagree": 0}, "mean_difference": 0.362, "mean_absolute_difference_as_percent_of_the_mean_size": 32.4, "mean_absolute_difference_in_changes_between_members_as_percent_of_their_mean_size": 15.1}}}, {"quantity": "the upward polarisation in the film's middle, as a share of the bulk's at the same strain, after relaxing from the upward state", "methods_and_checks": ["Each is a shorted, periodic stack at 0 K, relaxed in r²SCAN+rVV10 in VASP from one domain, with interfaces that the learned potential PET-MAD proposed. The other methods are single points on that structure. The electrodes are strained onto the film, by amounts and in cells that can differ between members. An alloy is one ordered arrangement. A stack with an electrode of pure Fe, Co or Ni has collinear spin, and any other has no spin, even if it's magnetic. The barriers' changes on switching also miss our mark. Eight are a mean of 0.7 eV (130%) from measured ones, which is worse than guessing no change. SrRuO₃'s screening length on BaTiO₃ is 2.1 and 3.4 times two measured ones. An electrode twice as thick moved two stacks' changes by 0.05 eV (14 and 10%). Faces of nearly the same energy can have very different barriers, and the search can miss a lower one. Between HfO₂, Hf₀.₅Zr₀.₅O₂ and ZrO₂ on one electrode, beyond the usual shift between those films, 30% of the barriers differed by over 0.25 eV (14% of their mean), and the worst by 2.5 eV, which can reverse the change on switching. So such a difference may come from the face that was found, and not from the film or electrode."], "members": [{"member": "Al(111)", "note": "Its cell has 28 Å², with an electrode strained by up to 1%. It has doubts on a distorted electrode. ", "r²SCAN+rVV10": 0.93}, {"member": "Mo(110)", "note": "Its cell has 83 Å², with an electrode strained by up to 4%. The film is reconstructed at the face that the polarisation points towards, which can move a barrier by several tenths of an eV.", "r²SCAN+rVV10": 0.99}, {"member": "Pt(111)", "note": "Its cell has 28 Å², with an electrode strained by up to 2%. It has doubts on the k-mesh, spin and carriers that may spill into the film in r²SCAN+rVV10.", "r²SCAN+rVV10": 0.88}, {"member": "Ti-ended TiN(111)", "note": "Its cell has 28 Å², with an electrode strained by up to 6%. It has doubts on carriers that may spill into the film in r²SCAN+rVV10.", "r²SCAN+rVV10": 0.97}]}, {"quantity": "the downward polarisation in the film's middle, as a share of the bulk's at the same strain, after relaxing from the downward state", "methods_and_checks": ["Each is a shorted, periodic stack at 0 K, relaxed in r²SCAN+rVV10 in VASP from one domain, with interfaces that the learned potential PET-MAD proposed. The other methods are single points on that structure. The electrodes are strained onto the film, by amounts and in cells that can differ between members. An alloy is one ordered arrangement. A stack with an electrode of pure Fe, Co or Ni has collinear spin, and any other has no spin, even if it's magnetic. The barriers' changes on switching also miss our mark. Eight are a mean of 0.7 eV (130%) from measured ones, which is worse than guessing no change. SrRuO₃'s screening length on BaTiO₃ is 2.1 and 3.4 times two measured ones. An electrode twice as thick moved two stacks' changes by 0.05 eV (14 and 10%). Faces of nearly the same energy can have very different barriers, and the search can miss a lower one. Between HfO₂, Hf₀.₅Zr₀.₅O₂ and ZrO₂ on one electrode, beyond the usual shift between those films, 30% of the barriers differed by over 0.25 eV (14% of their mean), and the worst by 2.5 eV, which can reverse the change on switching. So such a difference may come from the face that was found, and not from the film or electrode."], "members": [{"member": "Al(111)", "note": "Its cell has 28 Å², with an electrode strained by up to 1%. It has doubts on a distorted electrode. ", "r²SCAN+rVV10": 1.03}, {"member": "Mo(110)", "note": "Its cell has 83 Å², with an electrode strained by up to 4%. The film is reconstructed at the face that the polarisation points towards, which can move a barrier by several tenths of an eV.", "r²SCAN+rVV10": 1.03}, {"member": "Pt(111)", "note": "Its cell has 28 Å², with an electrode strained by up to 2%. It has doubts on the k-mesh, spin and carriers that may spill into the film in r²SCAN+rVV10.", "r²SCAN+rVV10": 1.03}, {"member": "Ti-ended TiN(111)", "note": "Its cell has 28 Å², with an electrode strained by up to 6%. It has doubts on carriers that may spill into the film in r²SCAN+rVV10.", "r²SCAN+rVV10": 1.04}]}, {"quantity": "the top electrode's electron barrier with the polarisation pointing away from it, less that with it pointing towards it, in eV", "methods_and_checks": ["Each is a shorted, periodic stack at 0 K, relaxed in r²SCAN+rVV10 in VASP from one domain, with interfaces that the learned potential PET-MAD proposed. The other methods are single points on that structure. The electrodes are strained onto the film, by amounts and in cells that can differ between members. An alloy is one ordered arrangement. A stack with an electrode of pure Fe, Co or Ni has collinear spin, and any other has no spin, even if it's magnetic. A barrier is the distance from the Fermi level to the film's band edge, extrapolated to its outermost cations along the straight line of the electrostatic potential at its middle's atoms, whose slope is the field. In a polar (001) fluorite that line is fitted with a tail from each face, which falls to 31% a plane, so its field is the one that the middle would have without the faces' distortions. A cubic electrode on a perovskite starts from one registry in both polarities, and otherwise each polarity has its own lowest interfaces. A change in their bonding can outweigh the imperfect screening, and reverse the sign. The barriers' changes on switching also miss our mark. Eight are a mean of 0.7 eV (130%) from measured ones, which is worse than guessing no change. SrRuO₃'s screening length on BaTiO₃ is 2.1 and 3.4 times two measured ones. An electrode twice as thick moved two stacks' changes by 0.05 eV (14 and 10%). Faces of nearly the same energy can have very different barriers, and the search can miss a lower one. Between HfO₂, Hf₀.₅Zr₀.₅O₂ and ZrO₂ on one electrode, beyond the usual shift between those films, 30% of the barriers differed by over 0.25 eV (14% of their mean), and the worst by 2.5 eV, which can reverse the change on switching. So such a difference may come from the face that was found, and not from the film or electrode."], "members": [{"member": "Al(111)", "note": "Its cell has 28 Å², with an electrode strained by up to 1%. It has doubts on a distorted electrode. ", "r²SCAN+rVV10": 1.1, "PBEsol": 0.88, "LDA": 0.82, "RPBE": 0.98, "TASK": 1.38}, {"member": "Mo(110)", "note": "Its cell has 83 Å², with an electrode strained by up to 4%. The film is reconstructed at the face that the polarisation points towards, which can move a barrier by several tenths of an eV."}, {"member": "Pt(111)", "note": "Its cell has 28 Å², with an electrode strained by up to 2%. It has doubts on the k-mesh, spin and carriers that may spill into the film in r²SCAN+rVV10.", "r²SCAN+rVV10": 1.92, "PBEsol": 1.74, "LDA": 1.74, "RPBE": 1.76, "TASK": 2.15}, {"member": "Ti-ended TiN(111)", "note": "Its cell has 28 Å², with an electrode strained by up to 6%. It has doubts on carriers that may spill into the film in r²SCAN+rVV10.", "r²SCAN+rVV10": 1.03, "PBEsol": 0.9, "LDA": 0.88, "RPBE": 0.92, "TASK": 1.17}]}, {"quantity": "the top electrode's effective screening length, in Å", "methods_and_checks": ["Each is a shorted, periodic stack at 0 K, relaxed in r²SCAN+rVV10 in VASP from one domain, with interfaces that the learned potential PET-MAD proposed. The other methods are single points on that structure. The electrodes are strained onto the film, by amounts and in cells that can differ between members. An alloy is one ordered arrangement. A stack with an electrode of pure Fe, Co or Ni has collinear spin, and any other has no spin, even if it's magnetic. A barrier is the distance from the Fermi level to the film's band edge, extrapolated to its outermost cations along the straight line of the electrostatic potential at its middle's atoms, whose slope is the field. In a polar (001) fluorite that line is fitted with a tail from each face, which falls to 31% a plane, so its field is the one that the middle would have without the faces' distortions. The effective screening length is ε₀ times the barrier's change on switching, over the displacement field's. A cubic electrode on a perovskite starts from one registry in both polarities, and otherwise each polarity has its own lowest interfaces. A change in their bonding can outweigh the imperfect screening, and reverse the sign. The barriers' changes on switching also miss our mark. Eight are a mean of 0.7 eV (130%) from measured ones, which is worse than guessing no change. SrRuO₃'s screening length on BaTiO₃ is 2.1 and 3.4 times two measured ones. An electrode twice as thick moved two stacks' changes by 0.05 eV (14 and 10%). Faces of nearly the same energy can have very different barriers, and the search can miss a lower one. Between HfO₂, Hf₀.₅Zr₀.₅O₂ and ZrO₂ on one electrode, beyond the usual shift between those films, 30% of the barriers differed by over 0.25 eV (14% of their mean), and the worst by 2.5 eV, which can reverse the change on switching. So such a difference may come from the face that was found, and not from the film or electrode."], "members": [{"member": "Al(111)", "note": "Its cell has 28 Å², with an electrode strained by up to 1%. It has doubts on a distorted electrode. ", "r²SCAN+rVV10": 0.047}, {"member": "Mo(110)", "note": "Its cell has 83 Å², with an electrode strained by up to 4%. The film is reconstructed at the face that the polarisation points towards, which can move a barrier by several tenths of an eV."}, {"member": "Pt(111)", "note": "Its cell has 28 Å², with an electrode strained by up to 2%. It has doubts on the k-mesh, spin and carriers that may spill into the film in r²SCAN+rVV10.", "r²SCAN+rVV10": 0.085}, {"member": "Ti-ended TiN(111)", "note": "Its cell has 28 Å², with an electrode strained by up to 6%. It has doubts on carriers that may spill into the film in r²SCAN+rVV10.", "r²SCAN+rVV10": 0.043}]}, {"quantity": "the built-in voltage, as the top's electron barrier less the bottom's at no displacement field, in V", "methods_and_checks": ["Each is a shorted, periodic stack at 0 K, relaxed in r²SCAN+rVV10 in VASP from one domain, with interfaces that the learned potential PET-MAD proposed. The other methods are single points on that structure. The electrodes are strained onto the film, by amounts and in cells that can differ between members. An alloy is one ordered arrangement. A stack with an electrode of pure Fe, Co or Ni has collinear spin, and any other has no spin, even if it's magnetic. A barrier is the distance from the Fermi level to the film's band edge, extrapolated to its outermost cations along the straight line of the electrostatic potential at its middle's atoms, whose slope is the field. In a polar (001) fluorite that line is fitted with a tail from each face, which falls to 31% a plane, so its field is the one that the middle would have without the faces' distortions. The four built-in voltages that we checked against measurements were a mean of 1.3 V (about 190%) off, and two had the wrong sign. Faces of nearly the same energy can have very different barriers, and the search can miss a lower one. Between HfO₂, Hf₀.₅Zr₀.₅O₂ and ZrO₂ on one electrode, beyond the usual shift between those films, 30% of the barriers differed by over 0.25 eV (14% of their mean), and the worst by 2.5 eV, which can reverse the change on switching. So such a difference may come from the face that was found, and not from the film or electrode."], "members": [{"member": "Al(111)", "note": "Its cell has 28 Å², with an electrode strained by up to 1%. It has doubts on a distorted electrode. ", "r²SCAN+rVV10": -0.88, "PBEsol": -0.74, "LDA": -0.72, "RPBE": -0.78, "TASK": -1.02}, {"member": "Mo(110)", "note": "Its cell has 83 Å², with an electrode strained by up to 4%. The film is reconstructed at the face that the polarisation points towards, which can move a barrier by several tenths of an eV."}, {"member": "Pt(111)", "note": "Its cell has 28 Å², with an electrode strained by up to 2%. It has doubts on the k-mesh, spin and carriers that may spill into the film in r²SCAN+rVV10.", "r²SCAN+rVV10": -1.11, "PBEsol": -0.98, "LDA": -0.99, "RPBE": -0.99, "TASK": -1.25}, {"member": "Ti-ended TiN(111)", "note": "Its cell has 28 Å², with an electrode strained by up to 6%. It has doubts on carriers that may spill into the film in r²SCAN+rVV10."}]}, {"quantity": "the energy polarised upwards less downwards, in J/m²", "methods_and_checks": ["Each is a shorted, periodic stack at 0 K, relaxed in r²SCAN+rVV10 in VASP from one domain, with interfaces that the learned potential PET-MAD proposed. The other methods are single points on that structure. The electrodes are strained onto the film, by amounts and in cells that can differ between members. An alloy is one ordered arrangement. A stack with an electrode of pure Fe, Co or Ni has collinear spin, and any other has no spin, even if it's magnetic. These energies have no measured values to be checked against. Faces of nearly the same energy can have very different barriers, and the search can miss a lower one. Between HfO₂, Hf₀.₅Zr₀.₅O₂ and ZrO₂ on one electrode, beyond the usual shift between those films, 30% of the barriers differed by over 0.25 eV (14% of their mean), and the worst by 2.5 eV, which can reverse the change on switching. So such a difference may come from the face that was found, and not from the film or electrode."], "members": [{"member": "Al(111)", "note": "Its cell has 28 Å², with an electrode strained by up to 1%. It has doubts on a distorted electrode. ", "r²SCAN+rVV10": 0.39, "PBEsol": 0.24, "RPBE": 0.54}, {"member": "Mo(110)", "note": "Its cell has 83 Å², with an electrode strained by up to 4%. The film is reconstructed at the face that the polarisation points towards, which can move a barrier by several tenths of an eV.", "r²SCAN+rVV10": -0.76, "PBEsol": -0.91, "LDA": -0.95, "RPBE": -0.7}, {"member": "Pt(111)", "note": "Its cell has 28 Å², with an electrode strained by up to 2%. It has doubts on the k-mesh, spin and carriers that may spill into the film in r²SCAN+rVV10.", "r²SCAN+rVV10": 0.13, "PBEsol": 0.01, "LDA": -0.16, "RPBE": 0.53}, {"member": "Ti-ended TiN(111)", "note": "Its cell has 28 Å², with an electrode strained by up to 6%. It has doubts on carriers that may spill into the film in r²SCAN+rVV10.", "r²SCAN+rVV10": -0.98, "PBEsol": -1.1, "LDA": -1.13, "RPBE": -1.04}]}, {"quantity": "the energy of the change, with the film polarised upwards, in eV for each atom or OH added, removed or replaced, against the gases' molecules", "methods_and_checks": ["Each is a shorted, periodic stack at 0 K, relaxed in r²SCAN+rVV10 in VASP from one domain, with interfaces that the learned potential PET-MAD proposed. The other methods are single points on that structure. The electrodes are strained onto the film, by amounts and in cells that can differ between members. An alloy is one ordered arrangement. A stack with an electrode of pure Fe, Co or Ni has collinear spin, and any other has no spin, even if it's magnetic. These energies have no measured values to be checked against. Faces of nearly the same energy can have very different barriers, and the search can miss a lower one. Between HfO₂, Hf₀.₅Zr₀.₅O₂ and ZrO₂ on one electrode, beyond the usual shift between those films, 30% of the barriers differed by over 0.25 eV (14% of their mean), and the worst by 2.5 eV, which can reverse the change on switching. So such a difference may come from the face that was found, and not from the film or electrode."], "members": [{"member": "Al(111)", "note": "Its cell has 28 Å², with an electrode strained by up to 1%. It has doubts on a distorted electrode. ", "r²SCAN+rVV10": -2.2, "PBEsol": -2.14, "LDA": -2.24, "RPBE": -2.14}, {"member": "Mo(110)", "note": "Its cell has 83 Å², with an electrode strained by up to 4%. The film is reconstructed at the face that the polarisation points towards, which can move a barrier by several tenths of an eV.", "r²SCAN+rVV10": -2.76, "PBEsol": -2.69, "LDA": -2.77, "RPBE": -2.75}, {"member": "Pt(111)", "note": "Its cell has 28 Å², with an electrode strained by up to 2%. It has doubts on the k-mesh, spin and carriers that may spill into the film in r²SCAN+rVV10.", "r²SCAN+rVV10": -3.1, "PBEsol": -2.99, "LDA": -3.12, "RPBE": -2.91}, {"member": "Ti-ended TiN(111)", "note": "Its cell has 28 Å², with an electrode strained by up to 6%. It has doubts on carriers that may spill into the film in r²SCAN+rVV10.", "r²SCAN+rVV10": -2.46, "PBEsol": -2.43, "LDA": -2.53, "RPBE": -2.45}], "agreement": {"margin": 0.05, "all methods": {"on_each_member's_sign": {"agree": 4, "disagree": 0}, "on_each_pair's_order": {"agree": 6, "disagree": 0}}, "PBEsol against r²SCAN+rVV10": {"on_each_member's_sign": {"agree": 4, "disagree": 0}, "on_each_pair's_order": {"agree": 6, "disagree": 0}, "mean_difference": 0.0675, "mean_absolute_difference_as_percent_of_the_mean_size": 2.6, "mean_absolute_difference_in_changes_between_members_as_percent_of_their_mean_size": 8.3}, "LDA against r²SCAN+rVV10": {"on_each_member's_sign": {"agree": 4, "disagree": 0}, "on_each_pair's_order": {"agree": 6, "disagree": 0}, "mean_difference": -0.035, "mean_absolute_difference_as_percent_of_the_mean_size": 1.3, "mean_absolute_difference_in_changes_between_members_as_percent_of_their_mean_size": 6.7}, "RPBE against r²SCAN+rVV10": {"on_each_member's_sign": {"agree": 4, "disagree": 0}, "on_each_pair's_order": {"agree": 6, "disagree": 0}, "mean_difference": 0.0675, "mean_absolute_difference_as_percent_of_the_mean_size": 2.6, "mean_absolute_difference_in_changes_between_members_as_percent_of_their_mean_size": 19.7}}}, {"quantity": "the energy of the change, with the film polarised downwards, in eV for each atom or OH added, removed or replaced, against the gases' molecules", "methods_and_checks": ["Each is a shorted, periodic stack at 0 K, relaxed in r²SCAN+rVV10 in VASP from one domain, with interfaces that the learned potential PET-MAD proposed. The other methods are single points on that structure. The electrodes are strained onto the film, by amounts and in cells that can differ between members. An alloy is one ordered arrangement. A stack with an electrode of pure Fe, Co or Ni has collinear spin, and any other has no spin, even if it's magnetic. These energies have no measured values to be checked against. Faces of nearly the same energy can have very different barriers, and the search can miss a lower one. Between HfO₂, Hf₀.₅Zr₀.₅O₂ and ZrO₂ on one electrode, beyond the usual shift between those films, 30% of the barriers differed by over 0.25 eV (14% of their mean), and the worst by 2.5 eV, which can reverse the change on switching. So such a difference may come from the face that was found, and not from the film or electrode."], "members": [{"member": "Al(111)", "note": "Its cell has 28 Å², with an electrode strained by up to 1%. It has doubts on a distorted electrode. ", "r²SCAN+rVV10": -2.42, "PBEsol": -2.28, "LDA": -2.3, "RPBE": -2.45}, {"member": "Mo(110)", "note": "Its cell has 83 Å², with an electrode strained by up to 4%. The film is reconstructed at the face that the polarisation points towards, which can move a barrier by several tenths of an eV.", "r²SCAN+rVV10": -2.32, "PBEsol": -2.16, "LDA": -2.22, "RPBE": -2.34}, {"member": "Pt(111)", "note": "Its cell has 28 Å², with an electrode strained by up to 2%. It has doubts on the k-mesh, spin and carriers that may spill into the film in r²SCAN+rVV10.", "r²SCAN+rVV10": -3.18, "PBEsol": -2.99, "LDA": -3.03, "RPBE": -3.22}, {"member": "Ti-ended TiN(111)", "note": "Its cell has 28 Å², with an electrode strained by up to 6%. It has doubts on carriers that may spill into the film in r²SCAN+rVV10.", "r²SCAN+rVV10": -1.89, "PBEsol": -1.8, "LDA": -1.88, "RPBE": -1.85}], "agreement": {"margin": 0.05, "all methods": {"on_each_member's_sign": {"agree": 4, "disagree": 0}, "on_each_pair's_order": {"agree": 6, "disagree": 0}}, "PBEsol against r²SCAN+rVV10": {"on_each_member's_sign": {"agree": 4, "disagree": 0}, "on_each_pair's_order": {"agree": 6, "disagree": 0}, "mean_difference": 0.145, "mean_absolute_difference_as_percent_of_the_mean_size": 5.9, "mean_absolute_difference_in_changes_between_members_as_percent_of_their_mean_size": 8.1}, "LDA against r²SCAN+rVV10": {"on_each_member's_sign": {"agree": 4, "disagree": 0}, "on_each_pair's_order": {"agree": 6, "disagree": 0}, "mean_difference": 0.095, "mean_absolute_difference_as_percent_of_the_mean_size": 3.9, "mean_absolute_difference_in_changes_between_members_as_percent_of_their_mean_size": 11.1}, "RPBE against r²SCAN+rVV10": {"on_each_member's_sign": {"agree": 4, "disagree": 0}, "on_each_pair's_order": {"agree": 6, "disagree": 0}, "mean_difference": -0.0125, "mean_absolute_difference_as_percent_of_the_mean_size": 1.3, "mean_absolute_difference_in_changes_between_members_as_percent_of_their_mean_size": 6.3}}}]}